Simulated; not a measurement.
{"formula": "LaTb3Cr4O12", "space_group": "Pm", "property": "Bader charges", "method": {"name": "r²SCAN+U (U = 1 eV on Cr), with Bader's analysis of the density", "program": "our DFT code", "known_error": "In our tests on ten compounds of lanthanides with 4f in the core, our DFT code's charge on the lanthanide was 0.03 to 0.08 e higher than VASP's, and no other element's differed by more."}, "notes": ["A Bader charge is not an oxidation state: in a salt it's usually smaller, and in an alloy it also counts how the atoms share the space.", "Our own script averages the atoms' charges, and gives any maximum of the density on a bond between two like atoms of a non-metal or metalloid to those atoms.", "The remaining notes are on the crystal's structure and ground state.", "Tb is calculated as trivalent, with its 4f electrons held in the core, so their moment and levels are left out. Its PAW file is pslibrary's, regenerated with an added f projector that was set by agreement with VASP.", "Tb's filled 4f level can really lie above the anions' bands, and narrow the gap greatly.", "In our tests on oxides, the gap in r²SCAN with a U missed measured ones by 0.5 eV on average, and was about as often too wide as too narrow.", "r²SCAN+U can choose the wrong magnetic order, or give one to a crystal that really has none."], "values": {"mean_charges_e": {"La": 2.13, "Tb": 2.2, "Cr": 1.85, "O": -1.34}, "mean_basin_volumes_Å3": {"La": 16.7, "Tb": 13.3, "Cr": 7.4, "O": 11.5}}, "structure": {"cell": {"a": 5.327, "b": 7.63, "c": 5.529, "beta": 90.06}, "sites": [["La", "1a", -0.0005, 0, -0.0026], ["Tb", "1a", 0.4734, 0, 0.5101], ["Tb", "1b", 0.5053, 0.5, 0.3905], ["Tb", "1b", 0.974, 0.5, 0.8858], ["Cr", "2c", 0.4889, 0.2539, 0.9511], ["Cr", "2c", 0.9916, 0.2531, 0.4492], ["O", "1a", 0.5633, 0, 0.9182], ["O", "1a", 0.89, 0, 0.436], ["O", "1b", 0.091, 0.5, 0.4796], ["O", "1b", 0.3873, 0.5, 0.9857], ["O", "2c", 0.1963, 0.2091, 0.7408], ["O", "2c", 0.2978, 0.2034, 0.2547], ["O", "2c", 0.6936, 0.3046, 0.6558], ["O", "2c", 0.7901, 0.3054, 0.1529]], "relaxed_in": "r²SCAN+U (U = 1 eV on Cr)", "starting_structure": "a guess, made by putting other elements into another crystal's structure, and relaxing or resizing it with learned potentials"}, "ground_state": {"method": "r²SCAN+U", "program": "our DFT code", "energy_above_hull_meV_per_atom": 12, "magnetic_order_without_4f_moments": "antiferromagnetic"}, "run_times": {"this_property": ["Our DFT code, r²SCAN+U single point with Bader charges (20 atoms, 180 k-points, spin-polarised): 48 s on 16 vCPUs (AMD EPYC)."]}}